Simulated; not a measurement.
{"formula": "P2Se5", "space_group": "P2_1/c", "property": "relaxed structure and ground state", "method": {"name": "r²SCAN", "program": "VASP 6.6.1", "in_general": "The crystal is relaxed with density functional theory in VASP, a plane-wave PAW code, using r²SCAN, a meta-GGA functional, with spin. DFT starts from a learned potential's guess (PET-MAD or PET-OMat) where that lies near the starting structure, and from the starting structure too where the guess goes far. A few collinear magnetic orders are tried wherever a moment survives, and the relaxation keeps the starting symmetry unless such an order lowers it. All this is at 0 K, for perfectly ordered crystals, without zero-point energy, spin–orbit coupling, a Hubbard U or long-range dispersion forces. VASP gives the energies, forces and stresses, and our own optimiser moves the atoms and the cell, with the stress corrected for the finite cutoff."}, "values": {"volume_Å3_per_atom": 29.1, "density_g_per_cm3": 3.72, "formation_energy_eV_per_atom": -0.039, "cohesive_energy_eV_per_atom": 2.82, "band_gap_eV": 1.53, "least_direct_gap_eV": 1.53, "magnetic_order": "none"}, "structure": {"cell": {"a": 7.068, "b": 21.153, "c": 5.972, "beta": 114.13}, "sites": [["P", "4e", 0.22, 0.0494, 0.2996], ["P", "4e", 0.2263, 0.1658, 0.6879], ["Se", "4e", 0.0548, 0.6896, 0.1555], ["Se", "4e", 0.0641, 0.6048, 0.4298], ["Se", "4e", 0.2261, 0.0588, 0.679], ["Se", "4e", 0.4963, 0.6889, 0.8906], ["Se", "4e", 0.4969, 0.6044, 0.1629]], "relaxed_in": "r²SCAN", "starting_structure": "a measured one from the Crystallography Open Database", "before_relaxation": {"space_group": "P2_1/c", "cell": {"a": 6.944, "b": 20.42, "c": 5.836, "beta": 114.15}, "sites": [["P", "4e", 0.2165, 0.0462, 0.2966], ["P", "4e", 0.2263, 0.1668, 0.6957], ["Se", "4e", 0.0584, 0.6918, 0.1571], ["Se", "4e", 0.0705, 0.6048, 0.4359], ["Se", "4e", 0.2267, 0.0569, 0.6822], ["Se", "4e", 0.495, 0.6908, 0.8925], ["Se", "4e", 0.4959, 0.6034, 0.1653]]}}, "measured": ["Measured at 295 K: a = 6.944 Å, b = 20.420 Å, c = 5.836 Å and β = 114.15° (Blachnik et al., Acta Crystallographica C, 1994; COD 2009739). The relaxed volume is 7.9% larger. In the measured cell, the relaxed fractional coordinates put every atom within 0.07 Å of its measured place."], "notes_on_the_results": {"notes": ["Relaxed P₂Se₅: space group P2_1/c, 28 atoms in the primitive cell, 29.10 Å³ per atom, 3.72 g/cm³", "Neighbours: P1 and P2 have 3 Se at 2.24 to 2.26 Å. Se1, Se2, Se4 and Se5 have 1 P at 2.24 to 2.25 Å and 1 Se at 2.41 to 2.42 Å (P–Se–Se 102 to 103°). Se3 has 2 P at 2.26 Å (96° apart).", "The strongest bonds, judged by their lengths, form separate P₂Se₅ groups, and the shortest contact between those is Se–Se at 3.59 Å.", "Formation energy: −0.039 eV per atom, from black P (space group Cmce; measured enthalpies usually start from red P or else from white P, which lies higher) and trigonal Se (space group P3_121).", "Magnetism: no moments survive from a start with parallel spins.", "Band gap (r²SCAN): 1.53 eV, direct, at a point near k = (0.07, 0.03, −0.44). Here k is in the reciprocal axes of the conventional cell."]}, "run_times": {"this_calculation": ["VASP, r²SCAN single point (28 atoms, 9 k-points, spin-polarised, light settings): 8.9 min on 4 vCPUs (AMD EPYC).", "The learned potential PET-OMat, finite-difference Hessian to precondition DFT's relaxation, 2 runs (28 atoms): 10 to 12 s each on 4 vCPUs (AMD EPYC).", "VASP, r²SCAN relaxation, 2 runs (28 atoms): 13 min (9 k-points, 6 steps) and 14 min (30 k-points, 3 steps) on 16 vCPUs (AMD EPYC).", "VASP, r²SCAN single point with band energies (28 atoms, 16 k-points, bands at 145 k-points): 20 min on 16 vCPUs (AMD EPYC).", "Together these used 13 vCPU-hours."]}}